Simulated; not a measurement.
{"formula": "KCuMgCl5", "space_group": "C2/c", "property": "Bader charges", "method": {"name": "r²SCAN+U+rVV10 (U = 3 eV on Cu), with Bader's analysis of the density", "program": "our DFT code", "known_error": "In our tests on over 100 crystals, our DFT code's and VASP's mean charges of an element differed by 0.01 e in the median, and by about 0.3 e at most, in perchlorates, where our DFT code's match a calculation with all the electrons."}, "notes": ["Sites are numbered by element in the order of the structure's list, and are given only where an element's atoms differ by 0.05 e or more.", "A Bader charge is not an oxidation state: in a salt it's usually smaller, and in an alloy it also counts how the atoms share the space.", "Our own script averages the atoms' charges, and gives any maximum of the density on a bond between two like atoms of a non-metal or metalloid to those atoms.", "The remaining notes are on the crystal's structure and ground state.", "In our tests on five chlorides and bromides, the gap in r²SCAN with a U was up to 1.5 eV too narrow.", "r²SCAN+U+rVV10 can choose the wrong magnetic order, or give one to a crystal that really has none."], "values": {"mean_charges_e": {"K": 0.87, "Cu": 1.02, "Mg": 1.74, "Cl": -0.73}, "charges_of_unlike_sites_e": {"Cl1": -0.85, "Cl2": -0.7, "Cl3": -0.69}, "mean_basin_volumes_Å3": {"K": 20.7, "Cu": 13.5, "Mg": 5.5, "Cl": 31.1}}, "structure": {"cell": {"a": 7.9, "b": 11.648, "c": 9.086, "beta": 111.08}, "sites": [["K", "4e", 0, 0.3335, 0.25], ["Cu", "4e", 0, 0.6758, 0.25], ["Mg", "4a", 0, 0, 0], ["Cl", "4e", 0, 0.0698, 0.25], ["Cl", "8f", 0.0846, 0.2044, 0.5942], ["Cl", "8f", 0.1668, 0.4456, 0.9401]], "relaxed_in": "r²SCAN+U+rVV10 (U = 3 eV on Cu)", "starting_structure": "a calculated one from the Alexandria database"}, "ground_state": {"method": "r²SCAN+U+rVV10", "program": "our DFT code", "energy_above_hull_meV_per_atom": 67, "magnetic_order": "antiferromagnetic"}, "run_times": {"this_property": ["Our DFT code, r²SCAN+U+rVV10 single point with Bader charges (32 atoms, 60 k-points, spin-polarised): 1.7 min on 16 vCPUs (Intel Xeon)."]}}